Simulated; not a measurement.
{"formula": "Ta8Fe", "space_group": "I4/mmm", "property": "magnetocrystalline anisotropy and orbital moments", "method": {"name": "r²SCAN with spin–orbit coupling, in the projected form, by second variation, summed by tetrahedra", "program": "dft", "known_error": "On 20 ferromagnetic metals in our tests, given their measured structures and orders, it had the measured easy direction for 16 and the anisotropy constant within a factor of two for 10, but another order can reverse its sign. r²SCAN has no unique form for spins that can tilt. On 60 random magnets with small cells, in the DFT code but with smearing, older PAW data and coarser k-meshes, the spin–orbit part in its multicollinear form, which we trust less, differed from the projected form's by a median of 21%, and had the other sign for 6. In the projected form, second variation came within 10% of self-consistent runs for 56 of the 58 of those that had both."}, "notes": ["With so heavy an element, second variation can be a third off a self-consistent result.", "The anisotropy is for 0 K, and includes the dipolar energy. We haven't tested the orbital moments against measurements.", "An element's sites are numbered as they come in the structure.", "The remaining notes are on the crystal's structure and ground state.", "r²SCAN puts the magnetic metals Cr, Fe and Co too low in energy beside many of their compounds, so one that has been made can seem unstable, most of all where that element is among its competing phases.", "r²SCAN can give a metal moments that are too large, or that the real one lacks, and can choose the wrong order."], "caution": "The crystal's structure or ground state is in some doubt; see the notes after the results.", "structure": {"cell": {"a": 9.749, "c": 3.269}, "sites": [["Ta", "8h", 0.339, 0.339, 0], ["Ta", "8i", 0.3325, 0, 0], ["Fe", "2a", 0, 0, 0]], "relaxed_in": "r²SCAN", "starting_structure": "a calculated one from the Alexandria database"}, "values": {"anisotropy_constant_MJ_per_m3": -1.35, "anisotropy_energy_meV_per_magnetic_atom": -1.3, "easy_plane_at_right_angles_to": "c", "direction_is_clear_of_the_k_point_error": true, "orbital_moments_μB": {"spins along c": {"Ta1": -0.026, "Ta2": -0.007, "Fe": 0.065}, "spins along [110]": {"Ta1": -0.019, "Ta2": -0.004, "Fe": 0.072}}}, "ground_state": {"method": "r²SCAN", "program": "dft", "energy_above_hull_meV_per_atom": 51, "magnetic_order": "antiferromagnetic", "kind_of_order_is_decided_in_this_method": false}, "notes_on_the_results": {"notes": ["In the calculated order, spins are parallel out to 6.54 Å, and opposed in half of the Fe–Fe pairs at 7.08 Å and in half at 8.46 Å. The real crystal's pattern can be another.", "Spin–orbit coupling is added to the collinear state by second variation. In r²SCAN the spin moments within atomic spheres are Ta1 ±0.16 and ±0.11; Fe ±1.84 μB.", "The spins lie in the plane at right angles to c. Along c they cost 1.31 meV per magnetic atom more, so K = −1.35 MJ/m³, to within about 0.06 from the k-points and how they are summed. Within the plane, [110] is easier than [1 −1 0] by 0.07 meV per magnetic atom. The order has less symmetry than the crystal, and this is for the domain whose spins are reversed by the shortest step along [1 −1 1] and kept by that along [111].", "In meV per magnetic atom, the energy along [110] less that along c is made of −1.20 from spin–orbit coupling in second variation with smearing, −0.11 from removing the smearing and +0.01 from the dipolar fields between the atoms (without a sample's shape). Half the change in each element's spin–orbit energy is Ta −0.89, Fe −0.15. That splits what two elements cause together equally between them, and would add up to the first part if second order were exact.", "Orbital moments are means over a site's atoms, projected on orthogonalised (Löwdin) atomic orbitals, in second variation, and positive where parallel to the atom's spin.", "The dipolar part is summed over the spin density of the run without spin–orbit coupling. It leaves out each atom's field on itself, taking an atom to be all the points that lie nearest to it.", "In its projected form, r²SCAN sees the spin density only along the direction that is being tested, so a tilt of the spins away from that direction has no exchange field.", "The finest k-mesh has 1,280 points. The directions' energies are summed on it by tetrahedra, which have no smearing but converge more slowly with the k-mesh. The density, the spin and orbital moments and the elements' shares have a Gaussian smearing of 0.1 eV. The PAW data and the cutoff, of 561 eV, are the defaults of the DFT code.", "The remaining notes are on the crystal's structure and ground state.", "The magnetic order is undecided, since the lowest states are too close to rank with confidence.", "In its magnetic order, a distortion strains the crystal by up to 0.2%, which is averaged out in the structure that is given."]}, "run_times": {"this_property": ["r²SCAN single point (18 atoms, 160 k-points, spin-polarised): 1.8 min on 8 vCPUs (Intel Xeon).", "NumPy and SciPy, dipolar sum over the spin density: 13 s on 8 vCPUs (Intel Xeon).", "r²SCAN single point with force-theorem magnetic anisotropy, continued from the converged state (18 atoms, 160 k-points, 1,280-point k-mesh for the non-self-consistent bands, spin-polarised): 34 min on 8 vCPUs (Intel Xeon).", "Together these used 4.9 vCPU-hours."]}}